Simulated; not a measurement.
{"formula": "Ba2V2Te2O11", "space_group": "P2_1/m", "property": "relaxed structure and ground state", "method": {"name": "optB88-vdW", "program": "VASP 6.6.1", "in_general": "The crystal is relaxed with density functional theory in VASP, a plane-wave PAW code, using optB88-vdW, a nonlocal van der Waals functional, with spin. DFT starts from a learned potential's guess (PET-MAD or PET-OMat) where that lies near the starting structure, and from the starting structure too where the guess goes far. A few collinear magnetic orders are tried wherever a moment survives, and the relaxation keeps the starting symmetry unless such an order lowers it. All this is at 0 K, for perfectly ordered crystals, without zero-point energy, spin–orbit coupling or a Hubbard U. VASP gives the energies, forces and stresses, and our own optimiser moves the atoms and the cell, with the stress corrected for the finite cutoff."}, "values": {"volume_Å3_per_atom": 16.27, "density_g_per_cm3": 4.85, "formation_energy_eV_per_atom": -2.394, "band_gap_eV": 3.19, "least_direct_gap_eV": 3.19, "magnetic_order": "none"}, "structure": {"cell": {"a": 7.501, "b": 7.699, "c": 9.599, "beta": 93.64}, "sites": [["Ba", "2e", 0.128, 0.25, 0.3585], ["Ba", "2e", 0.8682, 0.25, 0.9272], ["V", "2e", 0.3908, 0.25, 0.0779], ["V", "2e", 0.682, 0.25, 0.5166], ["Te", "4f", 0.2918, 0.0337, 0.7381], ["O", "2e", 0.1928, 0.25, 0.6466], ["O", "2e", 0.3473, 0.25, 0.891], ["O", "2e", 0.4827, 0.25, 0.431], ["O", "2e", 0.6191, 0.25, 0.124], ["O", "2e", 0.6649, 0.25, 0.688], ["O", "4f", 0.0806, 0.5201, 0.8213], ["O", "4f", 0.1946, 0.5672, 0.5447], ["O", "4f", 0.2962, 0.0735, 0.1439]], "relaxed_in": "optB88-vdW", "starting_structure": "a measured one from the Crystallography Open Database", "before_relaxation": {"space_group": "P2_1/m", "cell": {"a": 7.508, "b": 7.669, "c": 9.571, "beta": 93.57}, "sites": [["Ba", "2e", 0.128, 0.25, 0.3601], ["Ba", "2e", 0.8707, 0.25, 0.9299], ["V", "2e", 0.3898, 0.25, 0.077], ["V", "2e", 0.6846, 0.25, 0.5144], ["Te", "4f", 0.2884, 0.0362, 0.739], ["O", "2e", 0.1929, 0.25, 0.6481], ["O", "2e", 0.3382, 0.25, 0.8904], ["O", "2e", 0.4839, 0.25, 0.437], ["O", "2e", 0.6163, 0.25, 0.1204], ["O", "2e", 0.6766, 0.25, 0.6842], ["O", "4f", 0.0812, 0.5203, 0.8214], ["O", "4f", 0.1947, 0.5665, 0.5503], ["O", "4f", 0.2966, 0.0747, 0.1442]]}}, "measured": ["Measured at an unlisted temperature: a = 7.508 Å, b = 7.669 Å, c = 9.571 Å and β = 93.57° (Zhang et al., Inorganic Chemistry, 2010; COD 4317374). The relaxed volume is 0.6% larger. In the measured cell, the relaxed fractional coordinates put every atom within 0.10 Å of its measured place."], "notes_on_the_results": {"notes": ["Relaxed Ba₂V₂Te₂O₁₁: space group P2_1/m, 34 atoms in the primitive cell, 16.27 Å³ per atom, 4.85 g/cm³", "Neighbours: Ba1 has 10 O at 2.71 to 3.05 Å. Ba2 has 8 O at 2.67 to 3.00 Å [1 more O at 3.63 Å]. V1 and V2 have 4 O at 1.66 to 1.80 Å [VO₄ tetrahedron, angles 103 to 113°]. Te has 4 O at 1.87 to 2.24 Å. O1 has 2 Te at 2.00 Å (112° apart) and 1 Ba at 2.78 Å. O2 has 1 V at 1.80 Å and 2 Te at 2.24 Å. O3, O4 and O5 have 1 V at 1.66 to 1.74 Å and 1 Ba at 2.67 to 2.74 Å. O6 has 1 Te at 1.87 Å and 3 Ba (1 at 2.85, 1 at 2.87 and 1 at 3.00 Å). O7 has 1 V at 1.80 Å, 1 Te at 2.10 Å (V–O–Te 115°) and 2 Ba at 3.00 and 3.05 Å. O8 has 1 V at 1.68 Å and 2 Ba at 2.83 and 2.84 Å. The shortest Ba–V distance is 3.44 Å.", "Formation energy: −2.394 eV per atom, from bcc Ba (space group Im-3m), bcc V (space group Im-3m), trigonal Te (space group P3_121) and O₂ molecules.", "Magnetism: no moments survive from a start with parallel spins.", "Band gap (optB88-vdW): 3.19 eV, direct, at the zone-boundary point k = (0.5, 0, −0.5). Here k is in the reciprocal axes of the conventional cell."]}, "run_times": {"this_calculation": ["The learned potential PET-OMat, first guess at the structure, which DFT may not use (34 atoms): 14 s on 4 vCPUs (Intel Xeon).", "VASP, optB88-vdW single point, 2 runs (34 atoms): 7.8 min (40 k-points) and 20 min (8 k-points, spin-polarised, light settings) on 32 vCPUs.", "The learned potential PET-OMat, finite-difference Hessian to precondition DFT's relaxation (34 atoms): 14 s on 4 vCPUs (AMD EPYC).", "VASP, optB88-vdW relaxation (34 atoms, 8 k-points, 5 steps): 8.1 min on 32 vCPUs (Intel Xeon).", "VASP, optB88-vdW single point with band energies (34 atoms, 3×3×3 k-mesh, bands at 82 k-points): 19 min on 32 vCPUs (Intel Xeon).", "Together these used 30 vCPU-hours."]}}